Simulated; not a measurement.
{"step": "CH* → C* + H*", "face": "Ir(100)", "about": "Part of a network of reactions for the thermal atomic layer deposition of Ir on itself. The slab was cut from the crystal at rev-vdW-DF2's lattice (a = 3.859 Å), and is 7.7 Å thick, with its lowest 60% of atoms held. In rev-vdW-DF2 its surface energy is 22% above that of the lowest face that was tried, (111). In rev-vdW-DF2's tests of this slab with Cl, CO and an adatom, a finer k-mesh than the energies' moved an energy of adsorption by up to 0.009 eV (0.5%), a wider cell (where the site was the same) by 0.02 eV (0.9%), and more held layers by 0.06 eV (3.3%), where the percentages are of those energies' mean size. This face is as it was cut. A real clean Ir(100) takes on a denser, nearly hexagonal top layer, which many adsorbates undo, and which wasn't calculated.", "method": "Plane-wave PAW DFT in our DFT code. rev-vdW-DF2 made the structures and vibrations, from starts that learned potentials proposed, and r²SCAN+rVV10, optB88-vdW and RPBE are single points on those structures. optB88-vdW is close kin to rev-vdW-DF2, so their agreement shows little, and RPBE has no dispersion, so it binds large fragments too weakly. A star marks what is adsorbed. Each fragment is alone in its cell on a clean face, where a film that grows is crowded and rough. Energies are electronic, with no zero-point energy unless they say so. The slab is Ir80, with its lowest 48 atoms held, in a cell of 1.19 nm² by 22.5 Å, with a dipole correction. Its k-mesh is 2×2 shifted for structures and 3×3 shifted for energies, which are extrapolated from a Gaussian smearing of 0.2 eV. Each energy had a search for lower electronic states. rev-vdW-DF2's also tested for a magnet, and the other methods have spin only where it found one. Wavenumbers are with the slab held still, so by the reduced mass the stretch of a bond to one of its atoms is too low, by up to about half where that atom is much the lighter. Reactants and products are each at their lowest found, and apart, from runs that aren't among those timed here. Atoms count as bonded within 1.22 times the sum of their covalent radii plus 0.1 Å, and hollows of different stacking aren't told apart.", "search": "The learned potential PET-MAD began 18 scans and 40 guesses with the bonds half made, and refined the lowest, which it also tried at 24 other places. Another learned potential climbed from 32 copies of the lowest tops. DFT tried 1 of the lowest paths, and a lower one may exist. Moves between sites and conformers are taken to be faster than the step. One calculator jumped between all these structures, which is the likely cause of any warning on its trajectory's energy.", "known_errors": ["Against 15 barriers of small molecules on Ru, Rh, Ir and NiAl, derived from measurements (three are those of functionals that match molecular beams, one of them RPBE), the mean absolute error was 0.41 eV (46% of the mean size) in rev-vdW-DF2, 0.50 (55%) in r²SCAN+rVV10, 0.35 (39%) in optB88-vdW and 0.16 (18%) in RPBE. On average rev-vdW-DF2 put the 7 from the gas 0.56 eV (77%) too low, the 5 splittings on the surface 0.29 eV (31%) too low and the 3 recombinations 0.28 eV (22%) too high. In rev-vdW-DF2, 29 differences between them of over 0.2 eV (0.87 on average) were 58% off, and 86% had the right sign. So rev-vdW-DF2 missed our pass mark (0.2 eV and 25%, with differences under 50% off and 85% right in sign). RPBE met it. Trends between faces are barely tested. No measured case had a halogen, a precursor or a large ligand, or was on Mo or a silicide.", "A random 162 steps were searched again on PET-MAD alone, about three times as hard and from another seed. In rev-vdW-DF2 its top was over 0.1 eV lower (about 14% of a typical barrier) in 24, and that much higher in 11. Only 10 of the lower ones were converged saddles that lead to the products, and those were at most 0.5 eV lower.", "As a test of the program alone, VASP made r²SCAN+rVV10 single points on the same structures for 1099 steps of smaller fragments without spin. Its barriers differed from our DFT code's by a mean 0.004 eV (0.6% of their mean size), and by at most 0.03."], "outcome": "The top is a saddle that was converged on DFT's forces, with a negative curvature along its mode. DFT relaxations from its two sides gave the structures before and after it. Those could stop at 0.05 eV/Å, so either may be a shelf and no true minimum.", "top_above_the_reactants_eV": {"rev-vdW-DF2": 1.03, "r²SCAN+rVV10": 1.06, "optB88-vdW": 1.09, "RPBE": 1.08, "range": "0.06 eV, 6% of their mean size (0.06 eV without RPBE)"}, "reaction_energy_eV": {"rev-vdW-DF2": 0.09, "r²SCAN+rVV10": 0.01, "optB88-vdW": 0.13, "RPBE": 0.14, "range": "0.13 eV, of values near zero (0.12 eV without RPBE)", "signs": "too near zero to tell"}, "rates": {"about": "By transition-state theory, at kT/h over the highest in free energy of the top and the two sides, with no tunnelling, diffusion or count of equivalent paths. Where two fragments meet, a constant is per site, and is to be multiplied by both coverages. The adsorbate's atoms vibrate harmonically on a rigid slab, with imaginary modes and those under 50 cm⁻¹ raised to that, which understates the entropy of what is loosely bound.", "°C": [200, 300, 400], "forward": {"rev-vdW-DF2_zero_point_change_to_the_top_eV": -0.14, "rev-vdW-DF2_prefactor_over_the_top_at_300_°C_per_s": "1.1e+13", "log10_rate_constant_per_s": {"rev-vdW-DF2": [3.5, 5.2, 6.4], "r²SCAN+rVV10": [3.3, 5.0, 6.3], "optB88-vdW": [2.9, 4.8, 6.1], "RPBE": [3.0, 4.9, 6.1], "range": [0.6, 0.4, 0.3], "range_without_RPBE": [0.6, 0.4, 0.3]}}, "backward": {"rev-vdW-DF2_zero_point_change_to_the_top_eV": -0.03, "rev-vdW-DF2_prefactor_over_the_top_at_300_°C_per_s": "9.8e+12", "log10_rate_constant_per_s": {"rev-vdW-DF2": [3.2, 4.9, 6.2], "r²SCAN+rVV10": [2.1, 4.1, 5.5], "optB88-vdW": [3.1, 4.9, 6.1], "RPBE": [3.3, 5.0, 6.2], "range": [1.2, 0.9, 0.7], "range_without_RPBE": [1.1, 0.8, 0.7]}}}, "in_rev-vdW-DF2": {"apart": {"CH*": "C to 4 Ir", "C*": "C to 4 Ir", "H*": "H to 2 Ir"}, "along_the_path": {"before": {"eV_against_the_top_on_the_structures_mesh": -1.0, "parting_C1–H2_Å": 1.1, "bonded": "C to 4 Ir"}, "top": {"eV_against_the_top_on_the_structures_mesh": 0.0, "parting_C1–H2_Å": 1.46, "bonded": "C to 4 Ir; H to 1 Ir"}, "after": {"eV_against_the_top_on_the_structures_mesh": -0.77, "parting_C1–H2_Å": 2.83, "bonded": "C to 5 Ir; H to 1 Ir"}}, "at_the_top": {"bonds_to_the_slab_Å": {"C1–Ir(s)": [2.06, 2.07, 2.07, 2.09], "H2–Ir(s)": [1.73]}, "bader_charge_e": -0.49, "bader_charges_e": {"C1": -0.54, "H2": 0.06}, "work_function_eV": {"clean": 5.81, "with_it": 5.72}, "d_band_centre_of_the_bonded_atoms_when_clean_eV": -2.02, "largest_move_of_a_slab_atom_Å": 0.13, "wavenumbers_cm-1": "961i 391 411 481 503 1677", "structure_Å": "C1 0.00 0.00 0.77; H2 -0.82 -0.82 1.66; Ir(s) 1.40 -1.35 0.06; Ir(s) 1.40 1.40 0.08; Ir(s) -1.38 -1.38 0.12; Ir(s) -1.35 1.40 0.06"}}, "run_times": ["a search for a fragment's poses with the learned potential PET-MAD (82 atoms): 129 s on 16 vCPUs (AMD EPYC).", "a search for a step's saddles with the learned potential PET-MAD (82 atoms): 454 s on 16 vCPUs (Intel Xeon).", "rev-vdW-DF2 search for a saddle and its ends in our DFT code, with the learned potential PET-MAD choosing the steps (82 atoms): 606 s on 16 vCPUs (Intel Xeon).", "rev-vdW-DF2 relaxation of a slab in our DFT code (80 atoms): 58 s on 16 vCPUs (Intel Xeon).", "rev-vdW-DF2 single point on a slab in our DFT code, with a search for lower electronic states, 3 runs (80 to 82 atoms): 42 to 414 s each on 16 vCPUs (AMD EPYC).", "r²SCAN+rVV10 single point on a slab in our DFT code, with a search for lower electronic states, 2 runs (80 to 82 atoms): 172 to 184 s each on 16 vCPUs (AMD EPYC).", "optB88-vdW single point on a slab in our DFT code, with a search for lower electronic states, 2 runs (80 to 82 atoms): 81 to 99 s each on 16 vCPUs (AMD EPYC, Intel Xeon).", "RPBE single point on a slab in our DFT code, with a search for lower electronic states, 2 runs (80 to 82 atoms): 47 to 84 s each on 16 vCPUs (AMD EPYC, Intel Xeon).", "searches for saddles and their ends with a learned potential, and not DFT (82 atoms): 25 s on one shared H100.", "rev-vdW-DF2 force constants of an adsorbate by finite differences in our DFT code (82 atoms): 603 s on 16 vCPUs (Intel Xeon)."]}